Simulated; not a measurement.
{"step": "CH3OH* → CH3O* + H*", "face": "TaSi₂(10-12)", "about": "Part of a network of reactions for the thermal atomic layer deposition of TaSi2 on itself. The slab was cut from the crystal at rev-vdW-DF2's lattice (a = 4.800, c = 6.586 Å), and is 7.6 Å thick, with its lowest 52% of atoms held and Si outermost. In rev-vdW-DF2 it had the lowest surface energy of 24 endings of 6 low-index faces that aren't polar, each in its smallest cell, at chemical potentials midway between those of the film's equilibria with its two neighbouring solids. In rev-vdW-DF2's tests of this slab with Cl, CO and an adatom, a finer k-mesh than the energies' moved an energy of adsorption by up to 0.009 eV (0.6%), a wider cell (where the site was the same) by 0.01 eV (0.7%), and more held layers by 0.06 eV (3.8%), where the percentages are of those energies' mean size.", "method": "Plane-wave PAW DFT in our DFT code. rev-vdW-DF2 made the structures and vibrations, from starts that learned potentials proposed, and r²SCAN+rVV10, optB88-vdW and RPBE are single points on those structures. optB88-vdW is close kin to rev-vdW-DF2, so their agreement shows little, and RPBE has no dispersion, so it binds large fragments too weakly. A star marks what is adsorbed. Each fragment is alone in its cell on a clean face, where a film that grows is crowded and rough. Energies are electronic, with no zero-point energy unless they say so. The slab is Ta27Si60, with its lowest 45 atoms held, in a cell of 1.53 nm² by 25 Å, with a dipole correction. Its k-mesh is 2×2 shifted for structures and 3×3 shifted for energies, which are extrapolated from a Gaussian smearing of 0.2 eV. Each energy had a search for lower electronic states. rev-vdW-DF2's also tested for a magnet, and the other methods have spin only where it found one. Wavenumbers are with the slab held still, so by the reduced mass the stretch of a bond to one of its atoms is too low, by up to about half where that atom is much the lighter. Reactants and products are each at their lowest found, and apart, from runs that aren't among those timed here. Free molecules and solids were relaxed in rev-vdW-DF2 too, in cells and meshes of their own, and each method has one cutoff for them and the slab. Atoms count as bonded within 1.22 times the sum of their covalent radii plus 0.1 Å, and hollows of different stacking aren't told apart.", "search": "The learned potential PET-MAD began 18 scans and 40 guesses with the bonds half made, and refined the lowest, which it also tried at 24 other places. Another learned potential climbed from 32 copies of the lowest tops. DFT tried 3 of the lowest paths, and a lower one may exist. Moves between sites and conformers are taken to be faster than the step. One calculator jumped between all these structures, which is the likely cause of any warning on its trajectory's energy.", "known_errors": ["Against 15 barriers of small molecules on Ru, Rh, Ir and NiAl, derived from measurements (three are those of functionals that match molecular beams, one of them RPBE), the mean absolute error was 0.41 eV (46% of the mean size) in rev-vdW-DF2, 0.50 (55%) in r²SCAN+rVV10, 0.35 (39%) in optB88-vdW and 0.16 (18%) in RPBE. On average rev-vdW-DF2 put the 7 from the gas 0.56 eV (77%) too low, the 5 splittings on the surface 0.29 eV (31%) too low and the 3 recombinations 0.28 eV (22%) too high. In rev-vdW-DF2, 29 differences between them of over 0.2 eV (0.87 on average) were 58% off, and 86% had the right sign. So rev-vdW-DF2 missed our pass mark (0.2 eV and 25%, with differences under 50% off and 85% right in sign). RPBE met it. Trends between faces are barely tested. No measured case had a halogen, a precursor or a large ligand, or was on Mo or a silicide.", "A random 162 steps were searched again on PET-MAD alone, about three times as hard and from another seed. In rev-vdW-DF2 its top was over 0.1 eV lower (about 14% of a typical barrier) in 24, and that much higher in 11. Only 10 of the lower ones were converged saddles that lead to the products, and those were at most 0.5 eV lower.", "As a test of the program alone, VASP made r²SCAN+rVV10 single points on the same structures for 1099 steps of smaller fragments without spin. Its barriers differed from our DFT code's by a mean 0.004 eV (0.6% of their mean size), and by at most 0.03."], "outcome": "The top is a saddle that was converged on DFT's forces, with a negative curvature along its mode. DFT relaxations from its two sides gave the structures before and after it. Those could stop at 0.05 eV/Å, so either may be a shelf and no true minimum.", "top_above_the_reactants_eV": {"rev-vdW-DF2": 0.49, "r²SCAN+rVV10": 0.53, "optB88-vdW": 0.45, "RPBE": 0.69, "range": "0.24 eV, 44% of their mean size (0.08 eV without RPBE)"}, "top_above_the_free_molecule_eV": {"rev-vdW-DF2": -0.1, "r²SCAN+rVV10": -0.15, "optB88-vdW": -0.16, "RPBE": 0.65, "range": "0.81 eV, 306% of their mean size (0.06 eV without RPBE)", "signs": "differ, but only by RPBE's"}, "reaction_energy_eV": {"rev-vdW-DF2": -1.14, "r²SCAN+rVV10": -1.28, "optB88-vdW": -1.15, "RPBE": -0.9, "range": "0.38 eV, 34% of their mean size (0.14 eV without RPBE)", "signs": "agree"}, "rates": {"about": "By transition-state theory, at kT/h over the highest in free energy of the top and the two sides, with no tunnelling, diffusion or count of equivalent paths. Where two fragments meet, a constant is per site, and is to be multiplied by both coverages. The adsorbate's atoms vibrate harmonically on a rigid slab, with imaginary modes and those under 50 cm⁻¹ raised to that, which understates the entropy of what is loosely bound.", "°C": [200, 300, 400], "forward": {"rev-vdW-DF2_zero_point_change_to_the_top_eV": -0.21, "rev-vdW-DF2_prefactor_over_the_top_at_300_°C_per_s": "7.8e+12", "log10_rate_constant_per_s": {"rev-vdW-DF2": [9.8, 10.4, 10.8], "r²SCAN+rVV10": [9.4, 10.1, 10.6], "optB88-vdW": [10.2, 10.8, 11.1], "RPBE": [7.7, 8.7, 9.4], "range": [2.5, 2.1, 1.7], "range_without_RPBE": [0.8, 0.7, 0.5]}}, "backward": {"rev-vdW-DF2_zero_point_change_to_the_top_eV": -0.1, "rev-vdW-DF2_prefactor_over_the_top_at_300_°C_per_s": "2.5e+13", "log10_rate_constant_per_s": {"rev-vdW-DF2": [-3.1, -0.1, 1.9], "r²SCAN+rVV10": [-5.0, -1.7, 0.6], "optB88-vdW": [-2.7, 0.1, 2.2], "RPBE": [-2.6, 0.2, 2.3], "range": [2.4, 1.9, 1.7], "range_without_RPBE": [2.3, 1.8, 1.6]}}, "from_the_gas": {"about": "Of an ideal gas that is trapped at every collision, and then either leaves or takes this step, on 15 sites a nm².", "collisions_per_site_and_s_at_10_Pa": [14000.0, 13000.0, 12000.0], "log10_chance_per_collision": {"rev-vdW-DF2": [-1.0, -1.3, -1.5], "r²SCAN+rVV10": [-0.6, -0.9, -1.2], "optB88-vdW": [-0.5, -0.8, -1.0], "RPBE": [-8.9, -7.9, -7.1], "range": [8.4, 7.1, 6.1], "range_without_RPBE": [0.5, 0.5, 0.5]}}}, "in_rev-vdW-DF2": {"apart": {"CH3OH*": "O to 1 Ta", "CH3O*": "O to 1 Si and 1 Ta", "H*": "H to 1 Si and 1 Ta"}, "along_the_path": {"before": {"eV_against_the_top_on_the_structures_mesh": -0.4, "parting_O5–H6_Å": 0.98, "bonded": "O to 1 Ta"}, "top": {"eV_against_the_top_on_the_structures_mesh": 0.0, "parting_O5–H6_Å": 1.33, "bonded": "O to 1 Ta; H to 1 Si"}, "after": {"eV_against_the_top_on_the_structures_mesh": -0.61, "parting_O5–H6_Å": 2.17, "bonded": "O to 1 Ta; H to 1 Si and 1 Ta"}}, "at_the_top": {"bonds_to_the_slab_Å": {"O5–Ta(s)": [2.03], "H6–Si(s)": [1.73]}, "own_bonds_Å": {"C1–H2": 1.1, "C1–H3": 1.1, "C1–H4": 1.1, "C1–O5": 1.43}, "bader_charge_e": -0.56, "bader_charges_e": {"C1": 0.48, "H2": 0.02, "H3": 0.02, "H4": 0.03, "O5": -1.11, "H6": -0.0}, "work_function_eV": {"clean": 4.94, "with_it": 4.61}, "d_band_centre_of_the_bonded_atoms_when_clean_eV": 0.61, "largest_move_of_a_slab_atom_Å": 1.17, "wavenumbers_cm-1": "1135i 50 101 138 166 273 443 497 1017 1027 1117 1147 1412 1419 1432 2908 2980 2993", "structure_Å": "C1 0.00 0.00 2.00; H2 0.23 1.08 2.04; H3 -0.91 -0.22 2.59; H4 0.85 -0.57 2.40; O5 -0.23 -0.39 0.65; H6 -1.51 -0.64 0.39; Ta(s) 0.80 -0.37 -1.11; Si(s) -2.77 -1.69 -0.15"}}, "notes": ["No barrier was sought between the gas and its adsorbed state."], "notes_on_the_results": {"doubts": ["The top moves an atom of the slab by 1.17 Å, so it doesn't simply lie on the face as that was cut."]}, "run_times": ["a search for a fragment's poses with the learned potential PET-MAD (93 atoms): 357 s on 16 vCPUs (Intel Xeon).", "a search for a step's saddles with the learned potential PET-MAD (93 atoms): 1,178 s on 16 vCPUs (AMD EPYC).", "rev-vdW-DF2 search for a saddle and its ends in our DFT code, with the learned potential PET-MAD choosing the steps, 2 runs (93 atoms): 877 to 2,319 s each on 16 vCPUs (AMD EPYC, Intel Xeon).", "rev-vdW-DF2 relaxation of a slab in our DFT code (87 atoms): 36 s on 16 vCPUs (AMD EPYC).", "rev-vdW-DF2 single point on a slab in our DFT code, with a search for lower electronic states, 3 runs (87 to 93 atoms): 24 to 767 s each on 16 vCPUs (AMD EPYC, Intel Xeon).", "r²SCAN+rVV10 single point on a slab in our DFT code, with a search for lower electronic states, 2 runs (87 to 93 atoms): 135 to 186 s each on 16 vCPUs (AMD EPYC).", "optB88-vdW single point on a slab in our DFT code, with a search for lower electronic states, 2 runs (87 to 93 atoms): 43 to 206 s each on 16 vCPUs (AMD EPYC, Intel Xeon).", "RPBE single point on a slab in our DFT code, with a search for lower electronic states, 2 runs (87 to 93 atoms): 48 to 56 s each on 16 vCPUs (AMD EPYC).", "searches for saddles and their ends with a learned potential, and not DFT (93 atoms): 7 s on one shared H100.", "rev-vdW-DF2 force constants of an adsorbate by finite differences in our DFT code (93 atoms): 677 s on 16 vCPUs (AMD EPYC)."]}